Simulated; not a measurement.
{"formula": "CaZr2TeO8", "space_group": "Cmmm", "property": "point defect", "of": {"defect": "La on Ca's site"}, "method": {"name": "r²SCAN supercell at one k-point, searched from several starting structures in PBEsol, corrected for its size, and set against HSE06's band edges", "program": "VASP 6.6.1, with our DFT code for the band edges and the permittivity, and pydefect 0.10.1 for the correction"}, "notes": ["Charges from +1 to −1 were calculated, in a supercell of 48 atoms whose images lie 9.5 Å apart. There, at one mean-value k-point, away from Γ, VASP relaxed eleven defect structures with PBEsol, and then, with r²SCAN, the best at each charge that the defect held. A relaxation stops, often at its first step in the second functional, once it is predicted to gain under 4 meV more in the first or 8 meV in the second, and that gain is counted. One that runs out of steps may have up to 50 meV left. The size correction (after Kumagai and Oba) uses a static permittivity of 15.9 to 19.2 by axis.", "Only the nearest neighbours are listed, so longer bonds may be left out.", "The remaining notes are on the crystal's structure and ground state.", "The gap in r²SCAN is typically 20 to 30% too narrow, by our tests."], "caution": "Some of these results are doubtful; see the notes after them.", "structure": {"cell": {"a": 6.759, "b": 6.889, "c": 6.605}, "sites": [["Ca", "2a", 0, 0, 0], ["Zr", "4l", 0, 0.5, 0.2442], ["Te", "2d", 0, 0, 0.5], ["O", "4i", 0, 0.3204, 0], ["O", "4j", 0, 0.285, 0.5], ["O", "8o", 0.195, 0, 0.2894]], "relaxed_in": "r²SCAN", "starting_structure": "a calculated one from the Alexandria database"}, "values": {"stable_charges": null, "transition_levels": null, "formation_energy_with_fermi_level_at_valence_band_top_eV": null, "formation_energy_with_fermi_level_in_mid_gap_eV": null}, "ground_state": {"method": "r²SCAN", "program": "our DFT code", "energy_above_hull_meV_per_atom": 63, "magnetic_order": "none"}, "notes_on_the_results": {"notes": ["The band edges are HSE06's, by our DFT code, 3.9 eV apart. Aligned by the mean electrostatic potential, HSE06's valence-band top lies 0.80 eV below r²SCAN's, and its conduction-band bottom 0.34 eV above r²SCAN's, whose gap is 2.80 eV with the supercell's settings. These values leave out spin–orbit coupling, which hardly changes the ground state's gap. Unless it is said below, a deep level stays put while those edges move, so its depth changes by that edge's shift.", "The defect's levels aren't settled, since at a charge of −1 a run didn't finish or didn't settle.", "The study goes on without counting those runs of the defect, so none of the numbers below is settled. As the Fermi level rises through the gap, the defect's charge goes from +1 to 0, then −1. (+1/0) lies 3.15 eV above the valence-band top and 0.79 eV below the conduction-band bottom: its electron traps itself on a single Te (one with 6 O neighbours). That comes from the closed shell's own orbital, counted from the band edge, which avoids the self-interaction that spreads such a carrier. This level moves with that edge, so HSE06's shift is no part of its depth. In our tests an electron that spreads this far over its neighbours came out up to 1 eV deeper than in HSE06, where that charge often wasn't stable. (0/−1) isn't settled: it comes out 3.37 eV above the valence-band top and 0.57 eV below the conduction-band bottom, but would move towards the trapped electron's level by as much as that one is too deep. The crossing (+1/−1) doesn't depend on that, and lies 3.26 eV above the valence-band top. A missing state could only deepen the donor level.", "At a charge of +1, it has 6 O at 2.26 to 2.40 Å, where Ca had 6 O at 2.21 to 2.32 Å. At a charge of −1, it has 6 O at 2.27 to 2.48 Å, where Ca had 6 O at 2.21 to 2.32 Å. At a charge of 0 the defect has the trapped electron. 27% of its orbital is on one Te, with 53% in all on six O nearby. The Te's 6 bonds to O, of 1.90 to 1.95 Å, lengthen by between 0.09 and 0.12 Å.", "Formation energy, not settled: 0.68 eV with the Fermi level in mid-gap (−1.29 eV at the valence-band top and 1.29 eV at the conduction-band bottom), under the conditions of growth that favour the defect most, with chemical potentials, counted from the elements at 0 K, of −8.46 eV for La and −6.27 eV for Ca, in equilibrium with O₂ gas at 1000 K and 1 bar, solid ZrO₂ from the Materials Project, solid CaZrTeO₆ from our own calculations, solid La₂TeO₆ from the Materials Project and solid La₂Te₄O₁₁ from the Materials Project. Where the energy is below zero, the defect would form until it had moved the Fermi level. These energies put the crystal 63 meV per atom above its competing phases of other formulas, so it is taken as level with them, which narrows the chemical potentials' range or fixes them.", "At a charge of 0 the defect can capture a hole from the valence-band top, which frees 3.15 eV. Its luminescence isn't settled, since its levels aren't, so these numbers are only for information. The atoms then move, by 1.1 amu^½ Å in mass-weighted distance, and give 1.36 eV to phonons, so the emission peaks at 1.79 eV. Of that relaxation, 0.42 eV is the correction for the cell's size, mostly for the ions' polarisation beyond it. The motion and its forces are only those within the cell. By the forces that set off that motion, the phonons' mean energy is 82 meV, and so the Huang–Rhys factor is 16. That makes the band 0.79 eV wide at half its height in the cold, and 0.82 eV at 300 K. The two states' parabolas cross 0.59 eV up, which is the classical barrier to capture without light. Any error in HSE06's gap passes into these energies.", "At a charge of −1 at least one starting structure didn't settle, or rearranged the whole cell, and is left out. Where La has a partly filled d or f shell, its levels are less sure, since r²SCAN misplaces such a shell."], "on_the_method": {"known_error": "Twenty donors' levels were 0.15 eV from measured ones on average, but the seven deeper than 0.1 eV were 0.4 off and the worst 1.4; formation energies were 0.5 eV off for Schottky and Frenkel pairs, nearly all in halides, and a like calculation of neutral oxygen vacancies was 0.8 eV off."}}, "run_times": {"this_property": ["Our DFT code, r²SCAN single point (12 atoms, 72 k-points): 8 s on 4 vCPUs (Intel Xeon).", "Our DFT code, HSE06 single point (12 atoms, 64 k-points): 36 s on 16 vCPUs (Intel Xeon).", "Our DFT code, r²SCAN single point with band energies (12 atoms, 108 k-points, bands at 4 k-points): 10 s on 4 vCPUs (Intel Xeon).", "Our DFT code, r²SCAN DFPT Γ-point phonons, permittivity and Born charges with their ground state (12 atoms, 72 k-points, further k-points of its own for the field's response): 27 s on 16 vCPUs (AMD EPYC).", "pydefect, finite-size charge corrections, 17 runs: 2 to 3 s each on 4 vCPUs (AMD EPYC), summing to 44 s.", "Its runs, timed or not, include those on the perfect crystal, and any on an element, but not those behind its hull of competing phases."]}}